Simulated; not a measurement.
{"formula": "Li2PdI6", "space_group": "P-31m", "property": "band gap", "method": {"name": "HSE06, without phonons or spin–orbit coupling, but for the values that name the coupling", "program": "dft", "known_error": "In our tests on nine compounds of Pd, Pt or Ir without moments, none an oxide, fluoride or chloride, HSE06 missed the measured gap by 0.3 eV on average, either way."}, "notes": ["The change that spin–orbit coupling makes to the gap is from HSE06 made self-consistent with it."], "values": {"band_gap_eV": 1.2, "gap_type": "indirect", "valence_top_at": "Γ", "conduction_bottom_at": "L", "least_direct_gap_eV": 1.34, "least_direct_gap_at": "Γ", "band_gap_with_spin_orbit_eV": 0.8, "gap_type_with_spin_orbit": "direct, or nearly so", "least_direct_gap_with_spin_orbit_eV": 0.8}, "structure": {"cell": {"a": 7.014, "c": 6.828}, "sites": [["Li", "2c", "1/3", "2/3", 0], ["Pd", "1a", 0, 0, 0], ["I", "6k", 0.3119, 0, 0.2336]], "relaxed_in": "r²SCAN+rVV10", "starting_structure": "a calculated one from the Alexandria database"}, "ground_state": {"method": "r²SCAN+rVV10", "program": "dft", "energy_above_hull_meV_per_atom": 19, "band_gap_eV": 0.75, "band_gap_with_spin_orbit_eV": 0.43, "magnetic_order": "none"}, "run_times": {"this_property": ["HSE06 single point with band energies, 2 runs (9 atoms): 20 s (3×3×3 k-mesh, bands at 1 k-point) and 39 s (4×4×4 k-mesh, bands at 2 k-points) on 16 vCPUs (Intel Xeon).", "HSE06 single point (9 atoms, 4×4×4 k-mesh): 25 s on 16 vCPUs (Intel Xeon).", "HSE06+SOC single point with band energies (9 atoms, 3×3×3 k-mesh, bands at 1 k-point): 53 s on 32 vCPUs (AMD EPYC).", "Together these used 51 vCPU-minutes."]}}